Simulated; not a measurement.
{"formula": "TiV6Al", "space_group": "Amm2", "property": "relaxed structure and formation energy", "method": {"name": "r²SCAN", "program": "dft", "known_error": "On magnetic metals in our tests, it missed measured formation enthalpies by 0.08 eV per atom and volumes by 2% on average. Its competing phases and elements may have used any of our builds. Put on one zero, their energies agreed within 0.13 meV per atom in nine of ten, but about one magnetic run in fifty ended in another state."}, "notes": ["A learned potential took the relaxation's first steps, and DFT finished it. No distortion of lower symmetry was looked for, except any that an order of spins or orbitals brings, so the crystal may be unstable against one.", "The hull is built from a list of measured and predicted phases of these elements, in the same method. Most of those were relaxed by a learned potential and then loosely by DFT, which in a few left the potential's cell as it was.", "In our tests the cohesive energies of 22 transition metals missed by 0.4 eV per atom on average, and a compound carries its elements' errors in proportion.", "The states at the Fermi level are averaged over about 0.1 eV.", "A label such as V1 counts that element's sites, in the structure's order.", "The formation energy is relative to ω-Ti (lower in r²SCAN than its usual form), bcc V and fcc Al.", "Our list of phases has no other structure of this formula, so none was compared.", "r²SCAN can give a metal moments that are too large, or that the real one lacks, and can choose the wrong order.", "r²SCAN's large moments on V made several metals' volumes over 5% too large in our tests."], "caution": "Some of these results are doubtful; see the notes after them.", "values": {"formation_energy_eV_per_atom": -0.134, "energy_above_hull_meV_per_atom": 11, "cohesive_energy_eV_per_atom": 4.67, "band_gap_eV": 0.0, "states_at_fermi_level_per_eV_per_atom": 0.73, "unenhanced_sommerfeld_coefficient_mJ_per_K2_per_mol_of_atoms": 1.73, "density_g_per_cm3": 5.43, "volume_Å3_per_atom": 14.56, "magnetic_order": "ferrimagnetic", "kind_of_order_is_decided_in_this_method": true, "net_moment_μB_per_formula_unit": 0.8, "dimensions_of_bonding": 3, "is_polar": true, "nearest_neighbours_Å": {"V–V": 2.57, "V–Al": 2.66, "Ti–V": 2.67}, "neighbours": {"Ti": "12 V (2 at 2.67, 6 at 2.69 and 4 at 3.11 Å) and 2 Al at 2.99 Å", "V1": "10 V (4 at 2.62, 4 at 2.68 and 2 at 3.15 Å), 2 Al at 3.01 Å and 2 Ti at 3.11 Å", "V2": "10 V (8 at 2.57 to 2.70 and 2 at 3.15 Å), 2 Al at 3.10 Å and 2 Ti at 3.11 Å", "V3": "9 V at 2.57 to 3.08 Å, 2 Ti at 2.67 and 2.69 Å and 2 Al at 2.74 Å", "V4": "10 V at 2.62 to 3.24 Å, 2 Al at 2.66 and 2.69 Å and 2 Ti at 2.69 Å", "Al": "12 V at 2.66 to 3.10 Å and 2 Ti at 2.99 Å"}, "lowest_mixture_of_other_formulas": [{"formula": "V3Al", "space_group": "Fm-3m", "share_of_atoms": 0.5, "formation_energy_eV_per_atom": -0.278, "structure_is_from": "our own calculations"}, {"formula": "TiV2", "space_group": "I4/mmm", "share_of_atoms": 0.375, "formation_energy_eV_per_atom": -0.016, "structure_is_from": "Alexandria"}, {"formula": "V", "share_of_atoms": 0.125}], "energy_above_that_mixture_meV_per_atom": 11}, "structure": {"cell": {"a": 4.304, "b": 6.204, "c": 8.722}, "sites": [["Ti", "2a", 0, 0, 0], ["V", "2a", 0, 0, 0.4789], ["V", "2b", 0.5, 0, 0.7434], ["V", "4d", 0, 0.227, 0.7402], ["V", "4e", 0.5, 0.2392, 0.4916], ["Al", "2b", 0.5, 0, 0.2384]], "relaxed_in": "r²SCAN", "before_relaxation": {"source": "a calculated one from the Alexandria database", "space_group": "Amm2", "cell": {"a": 4.223, "b": 6.17, "c": 8.673}, "sites": [["Ti", "2a", 0, 0, 0], ["V", "2a", 0, 0, 0.4783], ["V", "2b", 0.5, 0, 0.7422], ["V", "4d", 0, 0.2168, 0.7359], ["V", "4e", 0.5, 0.237, 0.4937], ["Al", "2b", 0.5, 0, 0.2393]]}}, "notes_on_the_results": {"notes": ["In its magnetic order, a distortion shifts atoms by up to 0.02 Å, which is averaged out in the structure that is given."]}, "run_times": {"relaxation_and_ground_state": ["The learned potential PET-OMat, first guess at the structure, which DFT may not use (8 atoms): 10 s on 4 vCPUs (AMD EPYC).", "r²SCAN single point, 2 runs (8 atoms, spin-polarised): 42 s (90 k-points) and 84 s (256 k-points, light settings) on 4 vCPUs.", "r²SCAN relaxation, 2 runs (spin-polarised): 23 s (8 atoms, 360 k-points, 6 steps) and 2.0 min (16 atoms, 168 k-points, 12 steps) on 16 vCPUs (AMD EPYC).", "r²SCAN single point, 50 runs (light settings): from 11 s (8 atoms, 288 k-points) to 64 s (16 atoms, 128 k-points, spin-polarised) on 4 vCPUs, summing to 26 min.", "r²SCAN single point, 22 runs (spin-polarised): from 10 s (16 atoms, 144 k-points, light settings) to 47 s (16 atoms, 360 k-points) on 16 vCPUs (AMD EPYC), summing to 6.7 min.", "r²SCAN single point with band energies (16 atoms, 360 k-points, bands at 192 k-points, spin-polarised): 93 s on 16 vCPUs (Intel Xeon).", "Together these used 4.7 vCPU-hours."]}}